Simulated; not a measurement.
{"material": "amorphous SiO₂/largely crystalline HfO₂ with an oxide layer of 75% Li and 25% W", "family": "dipole layers between amorphous silica and largely crystalline hafnia", "design": {"dopant": "Li", "codopant": "W", "share": 25}, "added_cations_1e14_per_cm2": {"Li": 5.44, "W": 1.81}, "method": "Learned potentials made this structure. NEP89 quenched the two films, and PET-MAD relaxed them, and then, with every mass set to 25 u, melted the middle of the stack at 5000 K, held it at 3200 K for 4.5 ps, cooled it to 1400 K in 9 ps and then to 100 K, and relaxed it. r²SCAN at 500 eV (PAW, Γ point, dipole correction) then relaxed it for up to 12 steps, towards 0.12 eV/Å. Atoms tagged 0 stayed where the potentials put them, and those tagged 2 moved as one body. The undoped stacks' and crystalline oxides' values were calculated beforehand in the DFT code, with the same PAW files. A threshold shift is the vacuum step of a blank, which is the same stack with a layer of HfO₂, less this stack's.", "check_against_measurements": "This method missed its check: for six elements, differences between mean shifts were 0.32 V off, where 0.25 was allowed and predicting no change gives 0.44. That supports a large change's direction, and not its size. The other quantities are unchecked. No measured shift was compared for Li. No measured shift was compared for W.", "limits": "There is no silicon channel, gate metal or fixed charge, and the layer was put at the interface by hand. The potentials have no explicit long-range electrostatics. PET-MAD's energies favour large dipoles more than r²SCAN's do, so it probably exaggerates differences between layers. The slab's free faces can set its gap. The melt's height is fixed by an assumed volume for each oxide, which the added thickness mostly repeats.", "note": "This is one small glass. Its step scatters from glass to glass by 0.6 to 1.2 V, depending on the layer, so only the mean of many is a prediction. A state's shares are as the DFT code divides it among the atoms, and another division would give other shares.", "zero_of_the_shifts": "The blank only adds HfO₂ to HfO₂, which should shift nothing, yet its vacuum step lies 0.26 ± 0.05 V from that of the stack with no layer, for an unknown cause. So the zero of these shifts is unsure by about that much, and those from the blank were mostly more negative than the measured ones.", "threshold_shift_of_all_cells_V": {"mean": -0.741, "standard_error": 0.079, "cells": 127, "mean_from_the_stack_with_no_layer": -0.474}, "r2SCAN": {"vacuum_step_hafnia_less_silica_eV": -0.421, "slab_gap_eV": 2.888, "highest_filled_state_shares": {"Si": 0.03, "O": 0.94, "Hf": 0.01, "Li": 0.03, "W": 0.0}, "lowest_empty_state_shares": {"Si": 0.01, "O": 0.37, "Hf": 0.03, "Li": 0.0, "W": 0.58}, "threshold_shift_V": -1.087, "largest_force_left_eV_per_angstrom": 0.104, "dopants": {"Li": {"effective_coordination_number": 3.26, "oxygen_bond_angstrom": 1.991, "share_of_its_oxygens_on_Si": 0.44, "share_of_its_oxygens_on_Hf": 0.61}, "W": {"effective_coordination_number": 4.61, "oxygen_bond_angstrom": 1.84, "share_of_its_oxygens_on_Si": 0.2, "share_of_its_oxygens_on_Hf": 0.6}}, "Si_O_Si_bridges": 44, "oxygens_on_one_Si": 8, "O_O_bonds": 0}, "structure_from_the_learned_potentials": {"cell_angstrom": [10.5, 10.5, 28.0], "elements": "Si O O O O O O Si O Si O O Si O Si Si O O O O O O O Si O Si Si Si O Si O O Si O Si O O O Si Si O O O O O O Si Si O O O O O O Si Si O O O O O Si Si O O O O Si O Si O Si O Hf Hf O Hf Hf Hf O O Hf Hf O O Hf Hf O Hf O O O O O O O Hf O Hf Hf O O O Hf O O O O O O Hf O O Hf O O O Hf O O O Hf O O O Hf O Hf O O O O O O O Hf Hf O Hf Hf O O O O Li O O Li Li O O O Li Li W Li O O O O W", "tags": "00010101010100010110011010101001110000010110100111100011001011001011111012222121222122121121212221111221221122111111122222211221112121211221211111111111111111111", "positions_angstrom": [[4.192, 7.309, 6.21], [10.113, 2.678, 6.886], [5.676, 0.878, 5.088], [4.561, 4.634, 12.201], [7.445, 2.252, 6.594], [3.461, 9.891, 11.862], [2.158, 2.069, 6.365], [3.661, 8.53, 11.121], [2.629, 6.923, 5.983], [0.172, 2.483, 11.857], [1.363, 6.406, 8.311], [4.055, 7.267, 12.097], [7.486, 5.762, 8.545], [6.693, 7.176, 8.432], [5.198, 10.013, 5.907], [8.584, 1.253, 10.36], [8.448, 8.192, 6.344], [7.784, 5.379, 10.078], [0.009, 8.337, 9.469], [10.499, 6.681, 5.943], [5.989, 3.708, 5.22], [3.537, 2.86, 10.531], [2.5, 8.04, 10.102], [3.377, 1.341, 7.161], [1.042, 6.18, 13.547], [1.363, 6.176, 6.683], [9.14, 8.973, 9.998], [5.959, 2.256, 5.971], [6.314, 10.422, 13.356], [1.162, 3.162, 7.047], [6.44, 9.789, 6.929], [9.152, 5.859, 12.344], [1.174, 7.231, 9.687], [9.379, 10.381, 10.77], [8.837, 1.728, 7.191], [5.156, 6.067, 5.851], [8.263, 9.516, 8.747], [6.666, 4.734, 7.591], [5.213, 7.354, 9.048], [0.27, 5.6, 12.275], [4.788, 8.552, 5.304], [5.227, 2.113, 12.448], [4.923, 6.046, 9.972], [4.737, 2.256, 7.071], [7.039, 1.02, 10.948], [1.644, 3.34, 8.602], [6.424, 5.077, 5.997], [6.643, 1.305, 12.563], [7.724, 2.154, 13.334], [8.453, 0.109, 14.957], [0.056, 1.582, 13.174], [8.926, 6.031, 7.861], [8.643, 1.626, 8.799], [3.774, 10.405, 6.577], [4.016, 3.118, 12.069], [7.982, 6.374, 11.376], [4.245, 7.67, 7.808], [7.83, 5.786, 5.496], [5.018, 8.641, 10.071], [1.404, 4.589, 6.36], [7.583, 8.092, 14.955], [1.314, 7.524, 14.482], [8.938, 6.659, 6.351], [8.978, 0.225, 6.579], [9.245, 2.514, 11.082], [2.813, 1.052, 8.658], [0.537, 4.013, 12.19], [2.288, 2.266, 9.666], [1.22, 1.806, 10.781], [5.014, 6.056, 11.624], [6.538, 6.355, 12.11], [8.029, 9.513, 7.137], [4.301, 3.004, 15.373], [9.583, 1.549, 22.485], [4.335, 9.383, 21.384], [0.836, 7.944, 22.908], [6.084, 1.548, 22.485], [0.769, 3.013, 17.492], [9.583, 6.799, 22.484], [2.705, 1.752, 16.906], [2.585, 8.266, 21.092], [7.833, 9.386, 21.387], [2.584, 6.796, 22.481], [2.503, 4.211, 17.319], [0.83, 5.503, 22.85], [0.834, 4.132, 21.382], [9.461, 5.587, 18.837], [7.829, 5.505, 22.857], [2.7, 0.403, 18.74], [8.012, 3.241, 15.516], [7.835, 2.698, 22.911], [0.546, 6.797, 18.868], [6.084, 3.018, 21.096], [0.412, 7.435, 15.858], [7.835, 7.947, 22.912], [4.333, 7.944, 22.91], [7.832, 4.135, 21.385], [2.805, 0.572, 14.435], [9.265, 1.912, 14.794], [6.16, 0.409, 18.756], [6.736, 9.814, 16.977], [2.584, 3.016, 21.09], [4.332, 2.695, 22.91], [3.919, 8.191, 16.51], [7.829, 0.256, 22.86], [9.572, 0.296, 20.9], [7.928, 1.603, 18.922], [2.683, 7.119, 17.716], [0.836, 2.694, 22.909], [2.579, 0.292, 20.899], [2.394, 5.547, 18.807], [7.953, 6.773, 18.406], [4.414, 9.711, 19.157], [4.406, 3.139, 17.549], [9.626, 4.256, 17.369], [5.305, 7.152, 17.515], [7.785, 4.331, 19.264], [0.834, 9.382, 21.383], [9.582, 8.27, 21.096], [6.079, 0.295, 20.9], [0.83, 0.253, 22.852], [4.334, 4.133, 21.383], [2.58, 5.541, 20.898], [4.248, 1.764, 19.005], [6.104, 4.381, 17.285], [6.084, 6.796, 22.484], [6.078, 5.544, 20.898], [6.173, 5.834, 18.661], [0.922, 9.603, 19.286], [0.81, 4.267, 19.27], [4.334, 0.253, 22.855], [4.304, 4.655, 19.158], [6.085, 8.269, 21.096], [2.519, 9.583, 17.146], [9.571, 5.545, 20.899], [7.787, 3.068, 17.507], [9.569, 0.349, 18.706], [9.583, 3.02, 21.096], [2.584, 1.546, 22.482], [0.9, 8.322, 17.614], [4.333, 5.502, 22.854], [7.805, 9.655, 19.315], [5.005, 9.297, 15.158], [0.873, 1.546, 18.821], [6.366, 3.283, 14.683], [6.05, 1.864, 17.25], [9.691, 9.381, 17.337], [9.737, 8.925, 15.096], [7.969, 8.516, 17.818], [0.932, 2.778, 15.333], [2.88, 7.507, 14.973], [0.777, 8.833, 13.748], [5.542, 10.454, 10.207], [4.273, 10.016, 13.555], [2.683, 2.21, 14.975], [1.553, 10.264, 12.935], [8.313, 7.893, 10.874], [0.778, 6.222, 10.867], [2.856, 2.907, 13.184], [9.596, 1.701, 16.935], [6.852, 9.626, 15.161]]}, "structure_after_r2SCAN": {"cell_angstrom": [10.5, 10.5, 28.0], "elements": "Si O O O O O O Si O Si O O Si O Si Si O O O O O O O Si O Si Si Si O Si O O Si O Si O O O Si Si O O O O O O Si Si O O O O O O Si Si O O O O O Si Si O O O O Si O Si O Si O Hf Hf O Hf Hf Hf O O Hf Hf O O Hf Hf O Hf O O O O O O O Hf O Hf Hf O O O Hf O O O O O O Hf O O Hf O O O Hf O O O Hf O O O Hf O Hf O O O O O O O Hf Hf O Hf Hf O O O O Li O O Li Li O O O Li Li W Li O O O O W", "tags": "00010101010100010110011010101001110000010110100111100011001011001011111012222121222122121121212221111221221122111111122222211221112121211221211111111111111111111", "positions_angstrom": [[4.192, 7.309, 6.21], [10.113, 2.678, 6.886], [5.676, 0.878, 5.088], [4.617, 4.634, 12.179], [7.445, 2.252, 6.594], [3.588, 9.943, 11.753], [2.158, 2.069, 6.365], [3.672, 8.515, 11.091], [2.629, 6.923, 5.983], [0.179, 2.48, 11.808], [1.363, 6.406, 8.311], [4.045, 7.266, 12.084], [7.486, 5.762, 8.545], [6.693, 7.176, 8.432], [5.198, 10.013, 5.907], [8.562, 1.247, 10.351], [8.448, 8.192, 6.344], [7.782, 5.374, 10.076], [0.009, 8.367, 9.428], [10.499, 6.681, 5.943], [5.989, 3.708, 5.22], [3.535, 2.906, 10.481], [2.48, 8.055, 10.106], [3.377, 1.341, 7.161], [1.074, 6.149, 13.503], [1.363, 6.176, 6.683], [9.138, 8.979, 9.992], [5.959, 2.256, 5.971], [6.357, 10.465, 13.276], [1.162, 3.162, 7.047], [6.44, 9.789, 6.929], [9.148, 5.829, 12.348], [1.156, 7.253, 9.673], [9.353, 10.379, 10.784], [8.837, 1.728, 7.191], [5.156, 6.067, 5.851], [8.263, 9.516, 8.747], [6.666, 4.734, 7.591], [5.213, 7.354, 9.048], [0.268, 5.592, 12.244], [4.788, 8.552, 5.304], [5.191, 2.078, 12.349], [4.919, 6.04, 9.961], [4.737, 2.256, 7.071], [7.022, 1.054, 10.917], [1.644, 3.34, 8.602], [6.424, 5.077, 5.997], [6.656, 1.368, 12.519], [7.699, 2.261, 13.282], [8.474, 0.179, 14.862], [0.075, 1.579, 13.124], [8.926, 6.031, 7.861], [8.643, 1.626, 8.799], [3.774, 10.405, 6.577], [4.023, 3.145, 12.016], [7.994, 6.367, 11.373], [4.245, 7.67, 7.808], [7.83, 5.786, 5.496], [5.022, 8.631, 10.062], [1.404, 4.589, 6.36], [7.703, 8.127, 14.822], [1.388, 7.527, 14.373], [8.938, 6.659, 6.351], [8.978, 0.225, 6.579], [9.25, 2.512, 11.049], [2.813, 1.052, 8.658], [0.549, 4.013, 12.11], [2.292, 2.269, 9.652], [1.231, 1.777, 10.754], [5.028, 6.071, 11.612], [6.544, 6.392, 12.094], [8.029, 9.513, 7.137], [4.35, 3.053, 15.263], [9.645, 1.628, 22.358], [4.397, 9.462, 21.257], [0.898, 8.023, 22.782], [6.146, 1.627, 22.359], [0.822, 3.091, 17.39], [9.645, 6.878, 22.357], [2.764, 1.81, 16.811], [2.647, 8.345, 20.965], [7.895, 9.465, 21.26], [2.646, 6.875, 22.354], [2.561, 4.278, 17.189], [0.893, 5.582, 22.724], [0.896, 4.211, 21.256], [9.516, 5.67, 18.712], [7.891, 5.584, 22.73], [2.756, 0.47, 18.612], [8.084, 3.345, 15.428], [7.897, 2.777, 22.784], [0.603, 6.861, 18.723], [6.146, 3.097, 20.969], [0.463, 7.516, 15.733], [7.897, 8.026, 22.785], [4.395, 8.023, 22.783], [7.894, 4.214, 21.258], [2.85, 0.61, 14.345], [9.294, 1.984, 14.731], [6.219, 0.47, 18.633], [6.763, 9.858, 16.85], [2.646, 3.095, 20.963], [4.394, 2.774, 22.783], [3.978, 8.239, 16.409], [7.891, 0.335, 22.733], [9.634, 0.376, 20.773], [7.987, 1.674, 18.811], [2.74, 7.196, 17.617], [0.898, 2.773, 22.782], [2.642, 0.371, 20.772], [2.456, 5.61, 18.68], [8.005, 6.837, 18.274], [4.473, 9.777, 19.02], [4.472, 3.203, 17.439], [9.689, 4.326, 17.257], [5.36, 7.201, 17.406], [7.846, 4.404, 19.14], [0.896, 9.461, 21.256], [9.645, 8.349, 20.969], [6.141, 0.374, 20.773], [0.893, 0.332, 22.726], [4.396, 4.212, 21.256], [2.643, 5.62, 20.771], [4.306, 1.835, 18.891], [6.162, 4.446, 17.156], [6.146, 6.875, 22.358], [6.14, 5.624, 20.771], [6.234, 5.891, 18.542], [0.992, 9.671, 19.152], [0.875, 4.341, 19.144], [4.396, 0.332, 22.728], [4.366, 4.718, 19.031], [6.147, 8.348, 20.969], [2.584, 9.65, 17.01], [9.634, 5.624, 20.772], [7.84, 3.142, 17.41], [9.624, 0.413, 18.585], [9.646, 3.099, 20.969], [2.646, 1.626, 22.356], [0.958, 8.399, 17.489], [4.396, 5.581, 22.727], [7.864, 9.724, 19.182], [5.087, 9.242, 14.999], [0.93, 1.618, 18.707], [6.437, 3.436, 14.617], [6.111, 1.926, 17.133], [9.743, 9.448, 17.222], [9.771, 8.903, 14.906], [8.033, 8.585, 17.697], [0.986, 2.846, 15.233], [2.943, 7.513, 14.885], [0.882, 8.804, 13.562], [5.148, 10.556, 10.636], [4.308, 10.07, 13.501], [2.73, 2.252, 14.897], [1.576, 10.334, 12.885], [8.351, 7.874, 10.868], [0.737, 6.242, 10.837], [2.848, 2.951, 13.104], [9.646, 1.761, 16.827], [6.915, 9.638, 15.045]]}, "run_times": ["melt and quench of 2 cells with the learned potential PET-MAD, 64 runs (161 atoms): 2,930 to 5,419 s each on 4 vCPUs (AMD EPYC, Intel Xeon).", "r²SCAN relaxation, 127 runs (161 atoms): 95 to 744 s each on 16 vCPUs (AMD EPYC, Intel Xeon).", "HSE06 single point, 4 runs (161 atoms): 447 to 603 s each on 16 vCPUs (AMD EPYC, Intel Xeon)."]}